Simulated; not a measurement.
{"formula": "CaMn2O4", "space_group": "Pbcm", "property": "Bader charges", "method": {"name": "r²SCAN+U (U = 1.7 eV on Mn), with Bader's analysis of the density", "program": "our DFT code", "known_error": "In our tests on over 100 crystals, our DFT code's and VASP's mean charges of an element differed by 0.01 e in the median, and by about 0.3 e at most, in perchlorates, where our DFT code's match a calculation with all the electrons."}, "notes": ["Sites are numbered by element in the order of the structure's list, and are given only where an element's atoms differ by 0.05 e or more.", "A Bader charge is not an oxidation state: in a salt it's usually smaller, and in an alloy it also counts how the atoms share the space.", "Our own script averages the atoms' charges, and gives any maximum of the density on a bond between two like atoms of a non-metal or metalloid to those atoms.", "The remaining notes are on the crystal's structure and ground state.", "In our tests on oxides, the gap in r²SCAN with a U missed measured ones by 0.5 eV on average, and was about as often too wide as too narrow.", "r²SCAN+U can choose the wrong magnetic order, or give one to a crystal that really has none."], "values": {"mean_charges_e": {"Ca": 1.58, "Mn": 1.78, "O": -1.29}, "charges_of_unlike_sites_e": {"O1": -1.32, "O2": -1.3, "O3": -1.26}, "mean_basin_volumes_Å3": {"Ca": 10.8, "Mn": 8.3, "O": 12.3}}, "structure": {"cell": {"a": 3.162, "b": 9.994, "c": 9.696}, "sites": [["Ca", "4d", 0.1815, 0.1478, 0.25], ["Mn", "8e", 0.2984, 0.6126, 0.5684], ["O", "4c", 0.093, 0.25, 0], ["O", "4d", 0.3099, 0.8152, 0.25], ["O", "8e", 0.3015, 0.5275, 0.1079]], "relaxed_in": "r²SCAN+U (U = 1.7 eV on Mn)", "starting_structure": "a measured one from the Crystallography Open Database"}, "ground_state": {"method": "r²SCAN+U", "program": "our DFT code", "energy_above_hull_meV_per_atom": 0, "magnetic_order": "antiferromagnetic"}, "run_times": {"this_property": ["Our DFT code, r²SCAN+U single point with Bader charges (56 atoms, 72 k-points, spin-polarised): 72 s on 16 vCPUs (AMD EPYC)."]}}